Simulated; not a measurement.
{"film": "amorphous In–Ga–Zn oxide (In:Ga:Zn = 4:2:3)", "defect": "one H in an oxygen vacancy", "method": "Plane-wave PAW DFT in VASP 6.6.1, with the potentials In_d, Ga_d_GW, Zn, O and H, at 450 eV, in a periodic amorphous cell of about 72 metal atoms, made self-consistent at the one k-point (¼, ¼, ¼). Each run begins with a rough one in PBEsol, which in a charged cell gives a BRMIX warning, as it starts from neutral atoms. Every run is a single point at a structure that r²SCAN relaxed in our DFT code, in a cell that a learned potential had quenched. A defect's structure is a minimum from a search about one site. It needn't be the lowest there, nor its charge the stable one. The cell has one defect for about 100 O, and a uniform background cancels any charge. Its O are matched to the perfect film's by the least movement, which also names any vacant site, and a distance from the defect is from the nearest of that site and its H. r²SCAN and LAK are meta-GGAs, and HSE06 is a screened hybrid. A shift is a core electron's binding energy, as XPS sees it, less its element's mean in the perfect cell. An initial-state shift has no hole, and is that of the depth of r²SCAN's 1s level, for the metals too. A shift with the hole comes from the cost in total energy of taking an electron from one atom's O 1s, In 3d, Ga 2p or Zn 2p shell and out of the cell, while the valence electrons relax, without spin, and the atoms and the other core electrons are held. That cost less the 1s level's depth is set against its mean over eight O, or two atoms of that metal, drawn at random from the perfect cell, and the difference is added to the initial-state shift. A defect's cell is aligned with the perfect one on the levels of the half of the atoms that lie furthest from the defect. The atoms described are any hydroxyl's O, the nearest metal to any H on metal and, where electrons are trapped, the nearby metal or pair of metals whose spheres gain most s electrons in r²SCAN. Beside an H, those must also match the metals that hold the electrons in our DFT code. If that leaves no O or no metal, the most changed one is added, which is that within 4 Å whose 1s level the defect moves most, up or down. In, Ga and Zn count as bonded to O within 2.65, 2.35 and 2.5 Å, and to H within 2.45, 2.2 and 2.25, and H to O within 1.3.", "film's_making": "The film is modelled by 6 cubic, periodic and stoichiometric cells of 168 atoms, with no surface and no hydrogen of their own. A learned potential cooled each from a melt, at 10 K/ps from 1,900 to 700 K, at no pressure. 2 more of this film's cells were dropped for beginning to crystallise. r²SCAN relaxed the cells to zero pressure, though a cube keeps a shear stress of about 1 GPa, and aged them: it put a vacancy (neutral, and +2) or a proton at each O, or a hydride beside each metal atom, relaxed, undid that and relaxed again, and kept any form that was over 0.04 eV lower with no O–O or metal–metal bond. A wider search can still find lower ones. A sputtered or ALD film isn't made so, and its structure may differ.", "known_errors": "An initial-state shift can have the wrong sign beside a defect: in our first 450 or so defects, r²SCAN's hole added 0.4 to 1.0 eV at a hydroxyl, and took 0.3 to 1.0 eV from a metal with trapped electrons, 0.2 ± 0.1 from a hydride's metal and 0.1 ± 0.2 from an O beside a vacancy. Beside a charged defect that was alone, with no free carriers, the shifts would be roughly 0.2 eV higher for each positive charge and lower for each negative one, which can be 100% of them, and that isn't added. The few drawn atoms leave the zero of the shifts with a hole unsure by about 0.04 eV, or 8% of a shift of 0.5 eV. In five defects' cells, a cutoff of 600 eV or four k-points moved r²SCAN's shifts by at most 0.01 eV, or 2% of their mean size. Between gases, such shifts were within about 5% of those of PySCF with all electrons, though each metal had only two or three gases. No larger cell was tried, and no second code has repeated a film.", "lab_check": "Against hydroxyls' measured O 1s shifts in eight crystalline hydroxides and oxyhydroxides, r²SCAN's were 14% (0.16 eV) off on average, mostly too small, which passes our bar of 25%. LAK's and HSE06's were 12% off. In amorphous InGaZnO₄, ZnGa₂O₄ and ZnAl₂O₄, seven separations of O 1s from a metal's line, less the same in that metal's own oxide, were 92% (0.23 eV) off in r²SCAN, which misses that bar, though the sources themselves scatter by 0.1 to 0.3 eV. The shifts of metal–metal bonds in GaSe and InSe had the right sign and were 33% too small, but are too few for a test. No shift at a vacancy or a hydride was checked.", "series": "XPS shifts: single H atoms in oxygen vacancies in amorphous In–Ga–Zn oxide (In:Ga:Zn = 4:2:3)", "cell": {"name": "cell 3, site 123", "atoms_with_no_defect": "In32 Ga16 Zn24 O96", "side_Å": 13.0, "film's_density_g/cm³": 6.04}, "charge": "+1", "hydrogen_is": "H on metal", "metals_about_the_vacant_site_in_the_perfect_film": "In2Zn2", "atoms_within_4_Å_of_the_defect_or_described_below,_by_their_numbers_in_this_cell,_xyz_in_Å": "the vacant site: 0.20 0.33 -0.12; H 167: 0.00 0.00 0.00; Zn 49: -0.85 0.78 1.40; Zn 63: 1.66 -0.67 0.31; In 22: -0.76 0.51 -1.92; O 86: -0.98 2.47 0.28; In 1: 1.28 2.64 -0.16; O 101: 2.39 1.08 0.99; O 128: 0.65 2.10 -2.17; O 118: -2.14 -0.93 -1.59; O 74: 2.55 -0.86 -1.44; O 109: 0.36 -2.72 -1.14; O 72: 0.37 0.84 2.96; O 104: 1.67 -2.30 1.30; O 90: -2.43 0.03 2.13; O 127: 0.64 -0.31 -3.37; Zn 56: -1.52 -2.72 -1.36; Zn 71: -2.21 -1.85 1.99; In 27: 2.64 0.97 -2.81; O 75: -2.28 1.94 -2.36; O 149: 3.24 2.25 -1.19; Zn 61: 2.28 0.65 3.04; O 166: -2.21 -3.06 0.50; In 29: 1.26 -2.24 -2.89; O 82: 0.90 3.72 1.61", "atoms": [{"line": "O 1s of atom 128", "is": "the most changed O within 4 Å", "neighbours_(and_how_many_O_each_metal_has)": "In at 2.14 Å (4 O), In at 2.17 Å (6 O), In at 2.37 Å (6 O), In at 2.38 Å (7 O)", "from_the_defect_Å": 2.74, "in_the_perfect_film": "In at 2.20 Å (5 O), In at 2.23 Å (6 O), In at 2.26 Å (6 O), In at 2.40 Å (7 O)", "moved_from_there_Å": 0.16, "initial-state_shift_in_r²SCAN_eV": 0.34, "of_which_the_change_from_the_perfect_film_eV": 0.44, "shift_with_the_hole_eV": {"r²SCAN": -0.18, "LAK": -0.16, "HSE06": -0.17}}, {"line": "Zn 2p of atom 49", "is": "the nearest metal to an H on metal", "neighbours": "O at 1.90, 1.98 and 2.03 Å; H at 1.82 Å; nearest metal Zn at 3.02 Å", "from_the_defect_Å": 1.82, "in_the_perfect_film": "O at 1.89, 1.94, 2.03 and 2.12 Å; nearest metal Zn at 2.99 Å", "moved_from_there_Å": 0.08, "initial-state_shift_in_r²SCAN_eV": 0.59, "of_which_the_change_from_the_perfect_film_eV": 0.65, "shift_with_the_hole_eV": {"r²SCAN": 0.32, "LAK": 0.33, "HSE06": 0.33}}], "other_atoms_within_4_Å": {"columns": "the atom (and its neighbours), its distance from the defect in Å, its initial-state shift in r²SCAN, and the change in that from the perfect film, in eV", "rows": ["Zn 63 (3 O and 1 H, was 4 O) 1.82 0.45 0.89", "In 22 (4 O and 1 H, was 5 O) 2.05 0.62 0.66", "O 86 (In2GaZn) 2.47 0.22 0.43", "In 1 (6 O) 2.55 0.31 0.21", "O 101 (In2Zn2) 2.57 -0.16 0.41", "O 118 (In2Zn) 2.82 -0.25 0.19", "O 74 (In2GaZn) 2.95 0.27 0.19", "O 109 (In2Zn) 2.97 -0.29 0.08", "O 72 (GaZn2) 3.10 -0.20 0.18", "O 104 (InGaZn) 3.12 -0.22 0.07", "O 90 (InZn2) 3.23 -0.45 0.00", "O 127 (In4) 3.34 0.42 0.01", "Zn 56 (4 O) 3.40 -0.08 0.08", "Zn 71 (3 O) 3.50 0.50 -0.03", "In 27 (7 O) 3.69 0.70 0.00", "O 75 (In4) 3.71 0.43 0.18", "O 149 (In3Ga) 3.76 0.22 0.03", "Zn 61 (4 O) 3.79 -0.20 0.20", "O 166 (InZn2) 3.81 0.14 0.00", "In 29 (5 O) 3.87 -0.06 0.04", "O 82 (InGaZn) 3.87 -0.46 0.02"]}, "initial-state_shifts_in_r²SCAN_of_the_cell's_95_O": {"mean_change_from_the_perfect_film_of_the_14_within_4_Å_eV": 0.16, "greatest_eV": {"here": 1.15, "at_the_same_sites_in_the_perfect_film": 1.06}, "number_over_+0.8_eV": {"here": 2, "at_the_same_sites_in_the_perfect_film": 2}}, "rough_addition_to_the_shifts_beside_the_defect_if_it_were_alone,_with_no_background_or_free_carriers,_as_a_point_charge_in_the_film's_calculated_static_permittivity_eV": 0.2, "mean_seconds_for_one_hole_on_16_vCPUs,_with_the_last_two_starting_from_r²SCAN's_orbitals": {"the start in PBEsol": 228, "r²SCAN": 346, "LAK": 549, "HSE06": 2729}, "run_times": ["r²SCAN ground state, with core levels and field gradients, in VASP, 2 runs (168 atoms): 706 to 823 s each on 16 vCPUs (AMD EPYC).", "single points with a core hole in r²SCAN, then LAK, then HSE06, in VASP, 2 runs (168 atoms): 2,600 to 5,108 s each on 16 vCPUs (AMD EPYC, Intel Xeon).", "LAK ground state, with core levels and field gradients, in VASP (168 atoms): 805 s on 16 vCPUs (AMD EPYC).", "HSE06 ground state, with core levels and field gradients, in VASP (168 atoms): 3,096 s on 16 vCPUs (AMD EPYC)."]}